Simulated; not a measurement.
{"formula": "Ca2RhO4", "space_group": "Pbam", "property": "Bader charges", "method": {"name": "r²SCAN, with Bader's analysis of the density", "program": "our DFT code", "known_error": "In our tests on over 100 crystals, our DFT code's and VASP's mean charges of an element differed by 0.01 e in the median, and by about 0.3 e at most, in perchlorates, where our DFT code's match a calculation with all the electrons."}, "notes": ["Sites are numbered by element in the order of the structure's list, and are given only where an element's atoms differ by 0.05 e or more.", "A Bader charge is not an oxidation state: in a salt it's usually smaller, and in an alloy it also counts how the atoms share the space.", "Our own script averages the atoms' charges, and gives any maximum of the density on a bond between two like atoms of a non-metal or metalloid to those atoms.", "Electrons between the atoms, as in an electride, count as an atom's unless the density has a maximum there.", "The remaining notes are on the crystal's structure and ground state.", "Without a U, r²SCAN can turn an insulating oxide or halide with moments into a metal.", "r²SCAN can give a metal moments that are too large, or that the real one lacks, and can choose the wrong order."], "caution": "The crystal's structure or ground state is in some doubt; see the notes after the results.", "structure": {"cell": {"a": 5.701, "b": 9.389, "c": 3.206}, "sites": [["Ca", "4g", 0.0829, 0.3172, 0], ["Rh", "2b", 0, 0, 0.5], ["O", "4g", 0.2124, 0.0475, 0], ["O", "4h", 0.1302, 0.8033, 0.5]], "relaxed_in": "r²SCAN", "starting_structure": "a calculated one from the Alexandria database"}, "values": {"mean_charges_e": {"Ca": 1.56, "Rh": 1.55, "O": -1.17}, "charges_of_unlike_sites_e": {"O1": -1.09, "O2": -1.24}, "mean_basin_volumes_Å3": {"Ca": 11.4, "Rh": 11.7, "O": 12.8}}, "ground_state": {"method": "r²SCAN", "program": "our DFT code", "energy_above_hull_meV_per_atom": 16, "magnetic_order": "ferromagnetic", "kind_of_order_is_decided_in_this_method": false}, "notes_on_the_results": {"notes": ["The remaining notes are on the crystal's structure and ground state.", "The magnetic order is undecided, since the lowest states are too close to rank with confidence.", "The ground state leaves out spin–orbit coupling, which is strong on Rh, and can change or remove the moments, and with them the order and any gap."]}, "run_times": {"this_property": ["Our DFT code, r²SCAN single point with Bader charges (14 atoms, 528 k-points, spin-polarised): 32 s on 16 vCPUs (AMD EPYC)."]}}